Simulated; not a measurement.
{"formula": "Ge2SiS4", "space_group": "P2_1/c", "property": "vacancy", "of": {"defect": "Ge vacancy", "charge": 0}, "method": {"name": "r²SCAN+rVV10 supercell, relaxed in a fixed cell", "program": "dft", "known_error": "In 25 pure metals the vacancy's energy was 0.3 eV from the measured one on average and up to 1.1 eV off, and five vacancies other than O's in compounds with a gap were 0.2 to 1.1 eV too low; no alloy or metallic compound was checked, and of magnetic compounds only two oxides, whose O vacancies were 0.3 and 0.9 eV too high."}, "notes": ["Only the neutral defect was calculated, though in a crystal with a gap a charged one may cost less.", "An element's sites are numbered in the order in which the structure lists them.", "The remaining notes are on the crystal's structure and ground state.", "The gap in r²SCAN+rVV10 is typically 20 to 30% too narrow, by our tests."], "structure": {"cell": {"a": 8.015, "b": 8.38, "c": 10.923, "beta": 117.37}, "sites": [["Ge", "4e", 0.0347, 0.1679, 0.2803], ["Ge", "4e", 0.4754, 0.747, 0.9026], ["Si", "4e", 0.1997, 0.7179, 0.5298], ["S", "4e", 0.0659, 0.1902, 0.6043], ["S", "4e", 0.1939, 0.6237, 0.7101], ["S", "4e", 0.2487, 0.5411, 0.4064], ["S", "4e", 0.4319, 0.6296, 0.0857]], "relaxed_in": "r²SCAN+rVV10", "starting_structure": "a guess, made by putting other elements into another crystal's structure, and relaxing or resizing it with learned potentials"}, "values": {"formation_energy_with_its_atom_put_in_its_element_eV": null, "element_as": null, "change_of_net_moment_muB": null}, "ground_state": {"method": "r²SCAN+rVV10", "program": "dft", "energy_above_hull_meV_per_atom": 56, "magnetic_order": "none"}, "notes_on_the_results": {"notes": ["Its energy isn't settled. Of the 62 atoms over 5.2 Å away, it moves 2 by more than the 0.5 Å that is allowed. The largest such move is Ge's 1.14 Å, so the supercell may be too small for it, or the crystal unstable. In a supercell of 84 atoms that repeats every 11.6 Å, the calculation gave 1.22 eV for the vacancy on Ge1, against Ge (space group Fd-3m). A lone vacancy's energy in this crystal may be very different, so nothing here counts as a value. A learned potential (PET-OMat) gave DFT its first guess. Seven further starting structures for DFT had a new bond between two of the vacancy's anions. Those gave no clearly lower form."]}, "run_times": {"this_property": ["The learned potential PET-OMat, relaxations of a supercell with a vacancy (83 atoms, 2 defect positions): 99 s on 16 vCPUs (AMD EPYC).", "r²SCAN+rVV10 relaxation in a fixed cell, 12 runs (4 k-points): from 52 s (83 atoms, 9 steps) to 2.7 min (83 atoms, 14 steps) on 16 vCPUs, summing to 17 min.", "r²SCAN+rVV10 single point, 27 runs: from 21 s (28 atoms, 36 k-points) to 2.3 min (83 atoms, 4 k-points, spin-polarised) on 16 vCPUs, summing to 27 min.", "r²SCAN+rVV10 single point (28 atoms, 12 k-points): 26 s on 4 vCPUs (Intel Xeon).", "Together these used 12 vCPU-hours.", "Its runs, timed or not, include those on the perfect crystal, but not any shared ones behind its element's energy."]}}